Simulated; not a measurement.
{"formula": "PbIn2O5", "space_group": "Cmcm", "property": "refractive index and optical absorption", "method": {"name": "r²SCAN by independent particles, moved to HSE06's gap, without excitons, local fields, phonons or spin–orbit coupling", "program": "dft", "known_error": "In our tests on 54 crystals with direct gaps over 1.2 eV, it missed the refractive index measured below the gap by 3% on average, while Abbe numbers were about a quarter too high, and absorption near the edge was often only half the measured."}, "notes": ["If p, d or f levels of Pb form a band edge, spin–orbit coupling mixes them, which can brighten a weak or forbidden transition, though not one that parity forbids, and can shrink the spread between polarisations.", "The onsets share the error of HSE06's gap. In our tests on 31 oxides and halides of Zn, Cd, Ga, In, Ge, Sn or Sb, HSE06's gap was nearly always narrower than the measured one, by 0.55 eV on average.", "The remaining notes are on the crystal's structure and ground state.", "The gap of an oxide of Zn, Cd, In or tetravalent Sn in r²SCAN is often half the real one."], "caution": "Some of these results are doubtful; see the notes after them.", "structure": {"cell": {"a": 4.089, "b": 10.869, "c": 10.762}, "sites": [["Pb", "4c", 0, 0.1829, 0.25], ["In", "8f", 0, 0.1392, 0.5644], ["O", "4c", 0, 0.7628, 0.25], ["O", "8f", 0, 0.0476, 0.112], ["O", "8f", 0, 0.3002, 0.0773]], "relaxed_in": "r²SCAN", "starting_structure": "a calculated one from the Alexandria database"}, "values": {"refractive_index_at_long_wavelengths": 2.09, "electronic_permittivity": 4.37, "refractive_index_at_589_nm": 2.26, "refractive_index_at_589_nm_by_polarisation": {"along a": 2.17, "along b": 2.24, "along c": 2.36}, "birefringence_at_long_wavelengths": 0.16, "birefringence_at_589_nm": 0.19, "abbe_number": null, "onset_of_direct_absorption_at_1_per_μm_eV": 2.32, "onset_above_band_gap_eV": 0.75, "onset_of_direct_absorption_at_10_per_μm_eV": 2.99, "direct_absorption_at_589_nm_per_μm": 0.25, "efficiency_of_an_ideal_solar_cell_0.5_μm_thick_by_direct_absorption_percent": 12.4}, "ground_state": {"method": "r²SCAN", "program": "dft", "energy_above_hull_meV_per_atom": 43, "magnetic_order": "none"}, "notes_on_the_results": {"notes": ["Every transition is moved up by 0.78 eV, which makes the least direct gap 1.74 eV, as in HSE06. The band gap in HSE06 is 1.57 eV, and without phonons nothing is absorbed between the two.", "The transition across r²SCAN's least direct gap, at Γ, is weak: its Kane energy 2|p|²/m is 0.12 eV, as a mean over polarisations (0.00 along a, 0.00 along b and 0.35 along c). The first transition at that point whose mean Kane energy is 1 eV or more lies 0.55 eV higher.", "Direct absorption that is under 1 per μm, but can still matter in a thick piece, begins at the least direct gap of 1.74 eV.", "Some polarisation reaches 1 per μm at 2.25 eV, and at 2.39 eV all of them do, a spread of 0.14 eV. By axis, it is first reached at 2.31 eV along a, 2.39 eV along b and 2.25 eV along c.", "Up to 9 eV, the mean ε₂, smoothed by 0.1 eV, has peaks of 3.3 at 4.2 eV and 3.2 at 7.5 eV.", "Light of 589 nm lies above the direct gap, so the index there is the real part of a complex one, which we haven't tested and which can change fast with the wavelength. The mean index rises by 0.1780 from 656 to 486 nm, for an Abbe number of 7.1, which doesn't count, since the crystal absorbs at or near those wavelengths.", "Sunlight (AM1.5G) offers 26.5 mA/cm² above the band gap of 1.57 eV, of which a film 500 nm thick on a mirror, with no reflection at its front, absorbs 10.8 by direct transitions. With only the radiative loss of a perfect absorber with that gap, a film's efficiency would be 12.4%."]}, "run_times": {"this_property": ["HSE06 single point (16 atoms, 96 k-points): 25 s on 16 vCPUs (AMD EPYC).", "r²SCAN single point with independent-particle optics (16 atoms, 180 k-points, 90-point k-mesh for the optics, 121 bands, k·p interpolation between the k-points): 1.9 min on 4 vCPUs (Intel Xeon Platinum 8488C).", "r²SCAN single point with independent-particle optics (16 atoms, 180 k-points, 1 k-point for the optics, 22 empty bands): 19 s on 4 vCPUs (AMD EPYC 9R45).", "Together these used 16 vCPU-minutes."]}}